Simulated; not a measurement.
{"formula": "Ag2PtBr8", "space_group": "C2/m", "property": "band gap", "method": {"name": "HSE06, without phonons or spin–orbit coupling, but for the values that name the coupling", "program": "dft", "known_error": "In our tests on nine compounds of Pd, Pt or Ir without moments, none an oxide, fluoride or chloride, HSE06 missed the measured gap by 0.3 eV on average, either way."}, "notes": ["HSE06's band edges were sought on its k-mesh, at points where the ground state's bands lie at or near their edges, and where its own levels pointed to a narrower gap. So a place that symmetry doesn't fix is usually taken from those bands, and is only rough.", "The change that spin–orbit coupling makes to the gap is from HSE06 made self-consistent with it.", "Coordinates of k are in the reciprocal axes of the conventional cell."], "values": {"band_gap_eV": 1.88, "gap_type": "indirect", "valence_top_at": "near k = (0, 0, 0.33)", "conduction_bottom_at": "near k = (0.89, 0, −0.22)", "least_direct_gap_eV": 2.02, "least_direct_gap_at": "near k = (0.09, 0, 0.27)", "band_gap_with_spin_orbit_eV": 1.84, "least_direct_gap_with_spin_orbit_eV": 1.98}, "structure": {"cell": {"a": 10.833, "b": 9.97, "c": 6.884, "beta": 113.22}, "sites": [["Ag", "4i", 0.1465, 0, 0.5707], ["Pt", "2a", 0, 0, 0], ["Br", "4i", 0.2353, 0, 0.2726], ["Br", "4i", 0.4042, 0, 0.8317], ["Br", "8j", 0.0656, 0.1763, 0.8041]], "relaxed_in": "r²SCAN+rVV10", "starting_structure": "a calculated one from the Alexandria database"}, "ground_state": {"method": "r²SCAN+rVV10", "program": "dft", "energy_above_hull_meV_per_atom": 77, "band_gap_eV": 1.09, "band_gap_with_spin_orbit_eV": 1.06, "magnetic_order": "none"}, "run_times": {"this_property": ["HSE06 single point with band energies, 2 runs (11 atoms): 24 s (12 k-points, bands at 4 k-points) and 53 s (48 k-points, bands at 8 k-points) on 16 vCPUs (Intel Xeon).", "HSE06+SOC single point with band energies (11 atoms, 12 k-points, bands at 4 k-points): 2.6 min on 16 vCPUs (Intel Xeon).", "Together these used 63 vCPU-minutes."]}}